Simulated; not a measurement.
{"material": "amorphous Si₉₀Y₁₀ oxynitride with 48% N", "nominal_atomic_percent": {"N": 29.34, "O": 31.79, "Si": 34.98, "Y": 3.89}, "how_its_cells_were_made": "The learned potential PET-MAD-S 1.6 cooled 6 melts of about 102 atoms (starting temperature 3300 to 4100 K) at 74 to 90 K/ps, with its pressure corrected to DFT's, to 45% of their starting temperature, and then to 300 K in a few ps. VASP, in r²SCAN+rVV10 without spin, then relaxed each glass's atoms and volume at 0 K. Springs kept the hot anions from pairing. So fast a quench leaves more disorder than a real glass has, and the composition may really crystallise or unmix.", "cell": "Number 4 of 6. One cell's values scatter about the glass's.", "atoms_in_the_cell": {"N": 30, "O": 33, "Si": 36, "Y": 4}, "structure": {"method": "A learned potential's quench, last relaxed in r²SCAN+rVV10 by our DFT code.", "cubic_cell_side_angstrom": 10.848, "positions_angstrom": {"N": [[2.39, 1.15, 5.15], [6.61, 9.5, 6.23], [6.14, 7.79, 4.22], [0.69, 0.71, 7.24], [7.33, 1.2, 1.72], [3.53, 9.94, 0.96], [10.38, 2.69, 5.38], [0.19, 7.09, 10.06], [5.09, 7.71, 1.21], [4.01, 9.13, 3.85], [7.91, 0.85, 9.79], [0.32, 7.38, 1.87], [5.8, 10.07, 2.51], [4.91, 2.83, 5.56], [5.04, 4.69, 0.17], [10.48, 7.26, 4.49], [0.6, 10.47, 3.29], [8.33, 7.47, 5.99], [9.2, 9.25, 0.19], [6.79, 1.24, 7.29], [3.44, 5.28, 2.04], [2.28, 7.53, 8.23], [8.28, 9.61, 8.13], [9.14, 3.52, 3.45], [6.17, 5.73, 6.22], [7.33, 3.29, 5.58], [0.55, 4.92, 3.04], [7.17, 5.27, 3.97], [4.49, 7.98, 6.67], [5.77, 2.18, 0.05]], "O": [[7.44, 4.01, 1.48], [2.23, 4.83, 9.01], [9.06, 0.34, 6.12], [1.36, 0.98, 0.69], [2.58, 6.49, 4.4], [9.0, 6.04, 2.29], [0.83, 2.19, 2.97], [1.22, 9.47, 5.59], [4.49, 5.94, 8.45], [1.95, 2.3, 9.35], [3.17, 0.86, 2.79], [3.1, 10.17, 7.19], [8.53, 10.28, 3.24], [3.13, 6.59, 10.64], [10.67, 6.77, 7.29], [7.0, 3.44, 8.98], [4.72, 5.05, 4.26], [2.55, 3.19, 6.9], [0.19, 9.13, 8.2], [6.61, 0.88, 4.49], [0.39, 3.47, 0.33], [2.05, 10.45, 9.47], [4.3, 8.82, 9.34], [2.62, 3.7, 4.33], [4.37, 3.22, 8.78], [6.01, 10.13, 10.71], [10.3, 0.28, 9.6], [9.25, 2.27, 7.85], [9.4, 5.04, 5.82], [0.82, 9.47, 0.66], [6.63, 7.4, 8.2], [5.17, 3.03, 2.43], [2.96, 2.96, 0.81]], "Si": [[6.34, 1.96, 5.75], [2.79, 3.36, 8.47], [0.64, 10.62, 8.65], [8.91, 3.63, 5.16], [7.75, 2.05, 8.51], [4.08, 10.41, 2.59], [7.62, 10.69, 6.91], [3.2, 2.68, 5.48], [3.02, 6.25, 9.02], [2.05, 10.39, 0.24], [7.09, 6.59, 5.01], [6.51, 2.7, 1.54], [4.76, 9.11, 0.04], [7.09, 0.17, 3.09], [5.42, 6.67, 7.35], [1.59, 2.48, 0.08], [10.59, 8.19, 0.43], [8.89, 10.21, 9.67], [9.83, 6.58, 5.93], [5.95, 4.37, 5.12], [1.89, 10.79, 6.24], [8.17, 4.73, 2.75], [10.17, 1.6, 6.65], [5.24, 8.79, 5.34], [0.56, 7.58, 8.49], [10.46, 6.36, 3.03], [4.15, 3.82, 1.42], [7.54, 8.34, 7.27], [6.69, 0.74, 0.09], [0.01, 3.43, 3.65], [5.42, 8.39, 2.83], [4.36, 6.17, 0.83], [3.48, 8.73, 7.87], [5.57, 3.5, 9.82], [3.2, 5.17, 3.82], [1.67, 0.9, 3.57]], "Y": [[1.11, 5.47, 0.75], [9.9, 9.53, 4.78], [10.07, 0.19, 1.6], [1.75, 8.27, 3.75]]}}, "density": {"method": "The volume that VASP's r²SCAN+rVV10 gave after the learned potential's quench.", "known_error": "It was 4% from the measured density (root mean square) in 45 oxide glasses and dense films.", "g_per_cm3": 3.01}, "thermal_conductivity": {"method": "Calculated by the harmonic theory of Allen and Feldman, in r²SCAN+rVV10 without spin, by our plane-wave PAW DFT code. That relaxed the cell's atoms again at its volume, to 0.003 eV/Å, and found its force constants by perturbation theory, at 500 eV and Γ. They were interpolated to 4×4×4 wavevectors, with the long-ranged forces of the Born charges. A mode's diffusivity sums its couplings to the others by the heat flux, and we gave that sum's delta function a Gaussian's standard deviation of 1.6 meV, which is four spacings of the lower half of the modes. The modes have Bose–Einstein statistics, and the structure is frozen at every temperature. Anharmonicity, the long free paths of sound waves, any electrons' heat and a film's interfaces are left out.", "known_error": "It usually reads low, and it failed its check on films. For about 55 bulk oxide glasses at room temperature, it gave a median 0.8 of the measured value, and 0.65 to 1.1 for eight in ten. About a quarter of those were measured as diffusivities, which we multiplied by our own heat capacities. For 19 oxide and nitride films the median was 0.8 too, but that range was 0.5 to 1.6, and it predicted the changes between one laboratory's films no better than assuming none. In–Zn and In–Ga–Zn oxides read 0.45 to 0.75, and no oxide of Hf or Zr could be checked. Other temperatures are nearly unchecked, and the cold values can be much lower still, as Si₃N₄'s was at 100 K.", "at_300_k_w_per_m_k": 1.01, "along_x_y_and_z_at_300_k_w_per_m_k": [0.934, 1.06, 1.04], "by_temperature_w_per_m_k": {"100 K": 0.401, "150 K": 0.621, "200 K": 0.789, "250 K": 0.915, "300 K": 1.01, "400 K": 1.14, "500 K": 1.22, "600 K": 1.27}}, "dielectric_response": {"method": "Perturbation theory in r²SCAN+rVV10 by our DFT code, on a shifted 2×2×2 mesh, with the ions' part from the harmonic modes at Γ. One soft mode can dominate that part in a cell.", "known_error": "These weren't themselves checked against measurements. In 356 oxide cells both constants were a median 2% above those of a method in VASP, whose static constant erred by about 25% against measured oxides. That one was 1.6 to 1.8 times too high for five of nine films with much La or Zr, and only 0.4 to 0.6 of the four highest measured constants, those of Nb₂O₅, SrTa₂O₆, LaLuO₃ and a bismuth borate.", "electronic_dielectric_constant": 3.26, "static_dielectric_constant": 7.19, "mean_born_charges_e": {"N": -2.27, "O": -1.92, "Si": 3.26, "Y": 3.51}}, "run_times": ["r²SCAN+rVV10 relaxation, perturbation theory with a field and Allen–Feldman sums in our DFT code (103 atoms): 507 s on 16 vCPUs (AMD EPYC)."]}